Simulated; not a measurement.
{"formula": "C12H10Dy2O16", "space_group": "P-1", "property": "point defect", "of": {"defect": "Dy vacancy"}, "method": {"name": "r²SCAN+rVV10 supercell at one k-point, searched from several starting structures in PBEsol, corrected for its size, and set against HSE06's band edges", "program": "VASP 6.6.1, with our DFT code for the band edges and the permittivity, and pydefect 0.10.1 for the correction"}, "notes": ["Charges from +3 to −1 were calculated, in a supercell of 120 atoms whose images lie 9.9 Å apart. There, at one mean-value k-point, away from Γ, VASP relaxed 16 defect structures with PBEsol, and then, with r²SCAN+rVV10, the best at each charge that the defect held. A relaxation stops, often at its first step in the second functional, once it is predicted to gain under 4 meV more in the first or 8 meV in the second, and that gain is counted. One that runs out of steps may have up to 50 meV left. The size correction (after Kumagai and Oba) uses a static permittivity of 4.2 to 6.7 by axis.", "Only the nearest neighbours are listed, so longer bonds may be left out.", "The remaining notes are on the crystal's structure and ground state.", "Dy is calculated as trivalent, with its 4f electrons held in the core, so their moment and levels are left out. Its PAW file is pslibrary's, regenerated with an added f projector that was set by agreement with VASP.", "The gap in r²SCAN+rVV10 is usually too narrow, but the 4f levels that are left out, above all Pr's and Tb's, can really lie inside a wide gap, and make the real one narrower still."], "caution": "Some of these results are doubtful; see the notes after them.", "values": {"stable_charges": null, "transition_levels": null, "formation_energy_with_fermi_level_at_valence_band_top_eV": null, "formation_energy_with_fermi_level_in_mid_gap_eV": null}, "structure": {"cell": {"a": 6.016, "b": 8.541, "c": 8.862, "alpha": 110.51, "beta": 111.39, "gamma": 90.85}, "sites": [["Dy", "2i", 0.1937, 0.1473, 0.314], ["H", "2i", 0.0155, 0.1622, 0.6003], ["H", "2i", 0.1723, 0.7747, 0.5361], ["H", "2i", 0.2856, 0.8645, 0.9704], ["H", "2i", 0.2493, 0.5187, 0.171], ["H", "2i", 0.3121, 0.7765, 0.7881], ["C", "2i", 0.1808, 0.2061, 0.9361], ["C", "2i", 0.3519, 0.3555, 0.97], ["C", "2i", 0.3624, 0.5109, 0.0979], ["C", "2i", 0.3874, 0.5356, 0.51], ["C", "2i", 0.4919, 0.3439, 0.8714], ["C", "2i", 0.493, 0.8212, 0.2594], ["O", "2i", 0.0226, 0.8227, 0.5106], ["O", "2i", 0.041, 0.1212, 0.7787], ["O", "2i", 0.1802, 0.173, 0.0627], ["O", "2i", 0.1996, 0.8183, 0.8425], ["O", "2i", 0.1909, 0.4385, 0.4275], ["O", "2i", 0.4159, 0.9357, 0.2031], ["O", "2i", 0.4566, 0.1685, 0.5872], ["O", "2i", 0.4245, 0.6904, 0.609]], "relaxed_in": "r²SCAN+rVV10", "starting_structure": "a measured one from the Crystallography Open Database"}, "ground_state": {"method": "r²SCAN+rVV10", "program": "our DFT code", "energy_above_hull_meV_per_atom": 85, "magnetic_order_without_4f_moments": "none"}, "notes_on_the_results": {"notes": ["The band edges are HSE06's, by our DFT code, 4.7 eV apart. Aligned by the mean electrostatic potential, HSE06's valence-band top lies 0.67 eV below r²SCAN+rVV10's, and its conduction-band bottom 0.42 eV above r²SCAN+rVV10's, whose gap is 3.62 eV with the supercell's settings. The 4f electrons of Dy are held in the core, so any band edge, level or trapping that they would bring is left out. Unless it is said below, a deep level stays put while those edges move, so its depth changes by that edge's shift.", "The defect's levels aren't settled, since at a charge of +3, +1 and −1 a run didn't finish or didn't settle.", "The study goes on without counting those runs of the defect, so none of the numbers below is settled. That leaves no calculated state at a charge of +3, though one there may be stable. It may lie far lower, so any formation energy below may be far too high, and any charge beyond those that were calculated is a guess. As the Fermi level rises through the gap, the defect's charge goes from +1 to 0, then −1. (+1/0) isn't settled: it comes out 0.54 eV above the valence-band top and 4.17 eV below the conduction-band bottom, but would move towards the trapped hole's level by as much as that one is too deep. The crossing (+1/−1) doesn't depend on that, and lies 1.59 eV above the valence-band top. (0/−1) lies 2.65 eV above the valence-band top and 2.07 eV below the conduction-band bottom: its hole traps itself on a pair of O that were 2.88 Å apart. That comes from the closed shell's own orbital, counted from the band edge, which avoids the self-interaction that spreads such a carrier. This level moves with that edge, so HSE06's shift is no part of its depth.", "At a charge of +1, one H atom nearby moves 1.9 Å, and then has 1 O at 1.00 Å, while 4 other H atoms move 1.0 to 1.7 Å, and 4 atoms have between them formed 1 H–O bond of 1.00 Å and 1 O–O bond of 1.45 Å. At a charge of −1, one H atom nearby moves 1.5 Å towards the site, and then has 1 O at 0.98 Å, while 2 other H atoms move 1.0 Å. At a charge of 0 the defect has the trapped hole. It is shared by two O, which close from 2.88 to 2.21 Å and hold 49% and 46% of its orbital. Farther out, one H at 2.02 Å moves most, by 0.95 Å.", "Formation energy, not settled: 3.26 eV with the Fermi level in mid-gap (2.72 eV at the valence-band top and 1.20 eV at the conduction-band bottom), with a chemical potential, counted from the element at 0 K, of −8.05 eV for Dy, in equilibrium with elemental C, solid CO₂ from the Materials Project, solid H₂O from the Materials Project and solid Dy₂(CO₃)₃ (structure by analogy). By these energies the crystal can't form from H₂ and O₂ at 1000 K and 1 bar (−0.71 eV for H and −1.10 eV for O), so, of the growths that its competing phases allow, the one that needs the least of those gases is taken, whether or not it is the best. These energies put the crystal 85 meV per atom above its competing phases of other formulas, so it is taken as level with them, which narrows the chemical potentials' range or fixes them.", "At a charge of 0 the defect can capture an electron from the conduction-band bottom, which frees 2.07 eV. Its luminescence isn't settled, since its levels aren't, so these numbers are only for information. The atoms then move, by 4.3 amu^½ Å in mass-weighted distance, and give 1.55 eV to phonons, so the emission peaks at 0.52 eV. Of that relaxation, 0.27 eV is the correction for the cell's size, mostly for the ions' polarisation beyond it. The motion and its forces are only those within the cell. By the forces that set off that motion, the phonons' mean energy is 106 meV, and so the Huang–Rhys factor is 15. That makes the band 0.95 eV wide at half its height in the cold, and 0.97 eV at 300 K. The two states' parabolas cross 0.04 eV up, which is the classical barrier to capture without light. Any error in HSE06's gap passes into these energies.", "At a charge of +3, +1 and −1 at least one starting structure didn't settle, or rearranged the whole cell, and is left out."], "on_the_method": {"known_error": "This sort of defect wasn't checked systematically, but donors' levels deeper than 0.1 eV were 0.4 eV from measured ones on average, and anion vacancies' 0.6 eV; formation energies were 0.5 eV off for Schottky and Frenkel pairs, nearly all in halides, and a like calculation of neutral oxygen vacancies was 0.8 eV off."}}, "run_times": {"this_property": ["Our DFT code, r²SCAN single point, 2 runs (40 atoms): 8 s (36 k-points) and 19 s (120 k-points) on 16 vCPUs (AMD EPYC).", "Our DFT code, r²SCAN single point with band energies, 3 runs (40 atoms): from 11 s (36 k-points, bands at 37 k-points) to 18 s (36 k-points, bands at 113 k-points) on 16 vCPUs, summing to 43 s.", "Our DFT code, HSE06 single point with band energies (40 atoms, 18 k-points, bands at 3 k-points): 2.6 min on 16 vCPUs (AMD EPYC).", "Our DFT code, r²SCAN DFPT Γ-point phonons, permittivity and Born charges with their ground state (40 atoms, 36 k-points): 35 min on 16 vCPUs (AMD EPYC).", "pydefect, finite-size charge corrections, 33 runs: 2 to 7 s each on 4 vCPUs, summing to 97 s.", "Its runs, timed or not, include those on the perfect crystal, and any on an element, but not those behind its hull of competing phases."]}}